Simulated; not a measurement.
{"formula": "NbCuGa2", "space_group": "P4/mmm", "property": "plasma frequency and Fermi velocity", "method": {"name": "r²SCAN", "program": "The DFT code and BoltzTraP2 26.3.1", "known_error": "In our tests on 28 metals, its plasma frequencies missed the measured ones by 13% in the median and were mostly too high, most of all in the magnets Fe and FeSn, at 1.7 and 2.6 times the measured."}, "notes": ["BoltzTraP2 interpolated the bands from 320 irreducible k-points. The sums over the Fermi surface are at 300 K, without spin–orbit coupling. The plasma frequency is Drude's, unscreened. All electrons are taken to have one mean free path λ, which isn't calculated. Correlations that make electrons heavier are left out."], "structure": {"cell": {"a": 3.943, "c": 3.772}, "sites": [["Nb", "1a", 0, 0, 0], ["Cu", "1c", 0.5, 0.5, 0], ["Ga", "2e", 0, 0.5, 0.5]], "relaxed_in": "r²SCAN", "starting_structure": "a calculated one from the Alexandria database"}, "values": {"plasma_frequency_eV": 5.08, "rms_fermi_velocity_1e5_m_per_s": 8.46, "resistivity_times_mean_free_path_1e-16_ohm_m2": 16.9, "lowest_plasma_frequency_eV": 5.02, "highest_plasma_frequency_eV": 5.19, "resistivity_times_mean_free_path_along_best_axis_1e-16_ohm_m2": 16.2, "resistivity_times_mean_free_path_along_worst_axis_1e-16_ohm_m2": 17.3}, "ground_state": {"method": "r²SCAN", "program": "dft", "energy_above_hull_meV_per_atom": 14, "magnetic_order": "none"}, "notes_on_the_results": {"notes": ["The plasma frequency is 5.02 eV in the ab plane and 5.19 along c, with a root mean square of 5.08. On their own k-mesh, these sums have 0.20 states per eV and atom at the Fermi level.", "The resistivity times λ is 17.3 × 10⁻¹⁶ Ω m² in the ab plane and 16.2 along c, with a harmonic mean of 16.9."]}, "run_times": {"this_property": ["r²SCAN single point with band energies, 3 runs (4 atoms, 686 k-points): from 8 s (bands at 128 k-points) to 15 s (bands at 320 k-points) on 4 vCPUs (AMD EPYC), summing to 36 s.", "BoltzTraP2, band interpolation and Boltzmann transport, 2 runs (4 atoms, 2 bands): 6 s (128 irreducible k-points) and 7 s (320 irreducible k-points) on 4 vCPUs (AMD EPYC).", "Together these used 3.3 vCPU-minutes."]}}